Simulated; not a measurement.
{"formula": "Ni2HfGa", "space_group": "Fm-3m", "property": "surface energy and work function", "of": {"face": "(1 1 0)", "termination": "Ni2HfGa, with Ni2HfGa at 2.13 Å beneath it as cut"}, "method": {"name": "r²SCAN on a slab", "program": "dft", "known_error": "In our r²SCAN tests, work functions were 0.2 eV too low on average and up to 0.7 (37 faces of 16 crystals), and five elements' mean surface energies within 21% of measurement; compounds' are untested."}, "notes": ["The slab has no spin, so any moment that Ni would take up at the face is left out.", "The surface stress is rough: in our test on one face of a metal, it went from 0.8 to 1.9 N/m with the mesh and the thickness.", "The cut breaks 15.6 Hf–Ga (3.01 Å), 15.6 Ni–Ga (2.61 Å), 15.6 Ni–Hf (2.61 Å) and 15.6 Ni–Ni (3.01 Å) bonds per nm², for the two new faces together.", "The slab is bare and stoichiometric. A learned potential (PET-OMat) chose its cut and starting positions, from which r²SCAN relaxed it. A reconstruction may have been missed, and no other thickness was tried.", "The values leave out spin–orbit coupling.", "The remaining notes are on the crystal's structure and ground state.", "A real form can lie above another if it is made at high pressure or temperature. DFT can also misrank two forms, as r²SCAN puts rutile above anatase, and hcp Co above bcc."], "values": {"surface_energy_J_per_m2": 1.8, "work_function_eV": 4.12, "tensile_surface_stress_averaged_over_directions_N_per_m": 4.0, "outer_atoms_move_out_from_slab_middle_A": {"Ni": -0.11, "Hf": 0.12, "Ga": -0.01}}, "structure": {"cell": {"a": 6.024}, "sites": [["Ni", "8c", 0.25, 0.25, 0.25], ["Hf", "4a", 0, 0, 0], ["Ga", "4b", 0.5, 0.5, 0.5]], "relaxed_in": "r²SCAN", "starting_structure": "a measured one from the Crystallography Open Database", "slab": {"atoms": 28, "thickness_A": 14.9, "surface_cell": {"a": 4.26, "b": 6.02, "gamma": 90.0}}}, "ground_state": {"method": "r²SCAN", "program": "dft", "energy_above_hull_meV_per_atom": 56, "magnetic_order": "none"}, "notes_on_the_results": {"notes": ["The remaining notes are on the crystal's structure and ground state.", "The crystal lies 56 meV per atom above another structure of this formula, one from Alexandria in space group P6_3/mmc."]}, "run_times": {"this_property": ["The learned potential PET-OMat, first guess at the structure, which DFT may not use (4 atoms): 13 s on 4 vCPUs (AMD EPYC).", "The learned potential PET-OMat, screening and relaxations of candidate slabs, 3 runs (at most 112 atoms): from 37 s (1 face) to 2.5 min (8 faces) on 16 vCPUs (AMD EPYC), summing to 4.1 min.", "r²SCAN relaxation in a fixed cell, 5 runs (cell with vacuum): from 23 s (16 atoms, 81 k-points, 5 steps) to 71 s (40 atoms, 45 k-points, 5 steps) on 16 vCPUs (AMD EPYC), summing to 3.6 min.", "r²SCAN single point, 6 runs: from 29 s (20 atoms, 169 k-points, cell with vacuum) to 2.2 min (40 atoms, 91 k-points, cell with vacuum) on 16 vCPUs (AMD EPYC), summing to 6.6 min.", "r²SCAN single point, 4 runs: from 37 s (4 atoms, 3,211 k-points) to 76 s (4 atoms, 3,627 k-points) on 4 vCPUs (AMD EPYC), summing to 3.8 min.", "Together these used 4.1 vCPU-hours.", "These runs were for 5 cuts of its faces together."]}}